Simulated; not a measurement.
{"formula": "Sc8Al2Sn", "space_group": "C2/m", "property": "Bader charges", "method": {"name": "r²SCAN, with Bader's analysis of the density", "program": "our DFT code", "known_error": "In our tests on over 100 crystals, our DFT code's and VASP's mean charges of an element differed by 0.01 e in the median, and by about 0.3 e at most, in perchlorates, where our DFT code's match a calculation with all the electrons."}, "notes": ["A Bader charge is not an oxidation state: in a salt it's usually smaller, and in an alloy it also counts how the atoms share the space.", "Our own script averages the atoms' charges, and gives any maximum of the density on a bond between two like atoms of a non-metal or metalloid to those atoms.", "Electrons between the atoms, as in an electride, count as an atom's unless the density has a maximum there.", "The values leave out spin–orbit coupling."], "caution": "Some of these results are doubtful; see the notes after them.", "structure": {"cell": {"a": 15.039, "b": 4.796, "c": 7.707, "beta": 118.36}, "sites": [["Sc", "4i", 0.0982, 0, 0.4595], ["Sc", "4i", 0.1842, 0, 0.9439], ["Sc", "4i", 0.3514, 0, 0.7999], ["Sc", "4i", 0.4417, 0, 0.2785], ["Al", "4i", 0.2798, 0, 0.3749], ["Sn", "2a", 0, 0, 0]], "relaxed_in": "r²SCAN", "starting_structure": "a calculated one from the Alexandria database"}, "values": {"mean_charges_e": {"Sc": null, "Al": -2.14, "Sn": -2.25}, "mean_basin_volumes_Å3": {"Sc": 16.4, "Al": 33.6, "Sn": 40.8}, "electrons_outside_the_atoms_per_formula_unit": null}, "ground_state": {"method": "r²SCAN", "program": "our DFT code", "energy_above_hull_meV_per_atom": 69, "magnetic_order": "antiferromagnetic", "kind_of_order_is_decided_in_this_method": false}, "notes_on_the_results": {"notes": ["The density has maxima away from the nuclei, whose 0.81 electrons per formula unit belong to no atom.", "Some are so faint that a small change of the density could remove them. Sc has +0.92 e with them and about +0.81 without, so its charge is not settled.", "The basins leave out 2% of the cell, where the density is under 0.001 electrons per bohr³ or belongs to no atom.", "The remaining notes are on the crystal's structure and ground state.", "The magnetic order is undecided, since the lowest states are too close to rank with confidence. DFT often gives a metal weak moments that the real one lacks, so this one's may not be real."]}, "run_times": {"this_property": ["Our DFT code, r²SCAN single point with Bader charges (22 atoms, 240 k-points, spin-polarised): 4.3 min on 16 vCPUs (AMD EPYC)."]}}